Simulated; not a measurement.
{"formula": "AuIn2Se4", "space_group": "I-4", "property": "plasma frequency and Fermi velocity", "method": {"name": "r²SCAN+rVV10", "program": "The DFT code and BoltzTraP2 26.3.1", "known_error": "In our tests on 28 metals, its plasma frequencies missed the measured ones by 13% in the median and were mostly too high, most of all in the magnets Fe and FeSn, at 1.7 and 2.6 times the measured."}, "notes": ["BoltzTraP2 interpolated the bands from 456 irreducible k-points. The sums over the Fermi surface are at 300 K, without spin–orbit coupling. The plasma frequency is Drude's, unscreened. All electrons are taken to have one mean free path λ, which isn't calculated. Correlations that make electrons heavier are left out."], "structure": {"cell": {"a": 5.66, "c": 11.799}, "sites": [["Au", "2a", 0, 0, 0], ["In", "2b", 0, 0, 0.5], ["In", "2c", 0, 0.5, 0.25], ["Se", "8g", 0.2167, 0.2769, 0.8627]], "relaxed_in": "r²SCAN+rVV10", "starting_structure": "a calculated one from the Alexandria database"}, "values": {"plasma_frequency_eV": 2.32, "rms_fermi_velocity_1e5_m_per_s": 2.71, "resistivity_times_mean_free_path_1e-16_ohm_m2": 26.2, "lowest_plasma_frequency_eV": 2.31, "highest_plasma_frequency_eV": 2.35, "resistivity_times_mean_free_path_along_best_axis_1e-16_ohm_m2": 24.8, "resistivity_times_mean_free_path_along_worst_axis_1e-16_ohm_m2": 26.9}, "ground_state": {"method": "r²SCAN+rVV10", "program": "dft", "energy_above_hull_meV_per_atom": 120, "magnetic_order": "none"}, "notes_on_the_results": {"notes": ["The plasma frequency is 2.31 eV in the ab plane and 2.35 along c, with a root mean square of 2.32. On their own k-mesh, these sums have 0.76 states per eV and atom at the Fermi level.", "The resistivity times λ is 26.9 × 10⁻¹⁶ Ω m² in the ab plane and 24.8 along c, with a harmonic mean of 26.2."]}, "run_times": {"this_property": ["r²SCAN+rVV10 single point with band energies, 5 runs (7 atoms, 245 k-points): from 6 s (bands at 67 k-points) to 32 s (bands at 320 k-points) on 16 vCPUs, summing to 82 s.", "BoltzTraP2, band interpolation and Boltzmann transport, 3 runs (7 atoms, 3 bands): from 4 s (67 irreducible k-points) to 4 s (456 irreducible k-points) on 4 vCPUs (AMD EPYC), summing to 12 s.", "Together these used 23 vCPU-minutes."]}}